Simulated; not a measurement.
{"material": "ZrC on GaP(110)", "family": "semiconductors under one contact", "design": {"semiconductor": "GaP", "face": "(110)", "contact": "ZrC"}, "name": "ZrC on GaP(110)", "semiconductor": "GaP", "semiconductor_face": "(110)", "contact": "ZrC", "contact_structure": "rock salt", "contact_space_group": "Fm-3m", "spin": "none, so any magnetic order is left out", "terminating_element": null, "segregated_element": null, "method": "Periodic cells of alternating semiconductor and contact, each with two interfaces and its own orientation of the contact, which takes the strain. The learned potential PET-MAD chose each cell's endings and arrangement. Our DFT code then relaxed all but the semiconductor's middle in r²SCAN (PAW, 480 eV). A barrier joins r²SCAN's Fermi level to the bulk's HSE06 band edges through the electrostatic potential in that middle, with spin–orbit coupling in the valence edge. It and the interface energy are means of the cell's two interfaces. The interface energy is against the bulk semiconductor and the strained contact, whose strain energy is the learned potential's, at the chemical potentials given, and against the pure element for any added atoms. A relaxation has settled once its forces are under 0.12 eV/Å and the next step promises under 0.03 eV, or once they are under 0.35 eV/Å and two steps have gained under 0.03 eV.", "check_against_measurements": {"summary": "The calculated electron barriers were compared with 84 published values, for cleanly laid metals and a few silicides on 16 semiconductors, and their difference between two semiconductors under one contact was 0.42 eV off (root mean square), or 0.38 eV without two partly finished cases. Diamond, SiC, GaN and ZnO were then set aside, as their barriers had been 0.6 to 1.2 eV off in separate checks of changing the contact, and on the other eleven it was 0.30 eV off, against 0.58 eV for predicting none, with barriers that were 0.16 eV too low on average, and nearly 0.4 eV on ZnS, ZnTe and CdTe. The difference between two contacts on one III–V crystal was worse than predicting none, and so was that between two nitrides or other such compounds on Si or Ge. On Ge, counting a later comparison, six of the seven contacts that were calculated under 0.35 eV measure 0.49 to 0.60. The ordered alloys, InAs, GaSb, AlSb, AlP, BP, BAs, BeTe, CdSe, the polar faces of CdS, compound contacts on any of these but Si and Ge, hole barriers, interface energies and the effect of changing the face are unchecked.", "properties": {"electron barrier": {"bar": "missed, with an error in a change of 0.42 eV, against a bar of 0.40 and 1.50 for predicting no change, once two partly finished cases are counted", "least_change_taken_as_resolved": "0.45 eV"}}, "failed": {"a barrier's change between two contacts on one III–V crystal": "an error in a change of 0.22 eV, against a bar of 0.40 and 0.17 for predicting no change", "a barrier's change between two nitrides or other such compounds on Si or Ge": "an error in a change of 0.36 eV, against a bar of 0.40 and 0.26 for predicting no change"}}, "notes": ["with one cell, the barrier is that of the arrangement found, and another search could give a different one", "every interface is clean and at 0 K; the search lets the outer 3 to 4 Å of each crystal mix, which for a reactive metal can take up most or all of the contact, as that may be only 11 Å thick", "the search is short and can miss the lowest arrangement, and the barriers have no image lowering or band bending", "the k-mesh is shifted to leave out the zone's centre, so states at a band's very edge aren't sampled; a negative barrier means that the Fermi level lies in the band, and its size is rough", "VASP supplied the band edges' small steps from the k-mesh to the true extrema, and the spin–orbit shift"], "electron_barrier_eV": 1.23, "hole_barrier_eV": 1.0, "hse06_band_gap_eV": 2.23, "interface_energy_J_per_m2": 0.91, "values_are": "means over the cells", "cells_without_a_result": 0, "barrier_standard_error_eV": 0.14, "barrier_standard_error_is": "from the 0.14 eV by which such a contact's cells usually scatter", "chemical_potentials_against_the_elements_eV": {"Ga": -0.53, "P": -0.53, "Zr": -1.07, "C": -1.07}, "cells": [{"contact_face": "(110)", "contact_strains_percent": [0.2, 0.2], "area_angstrom2": 63.0, "formula": "C26Ga37P37Zr33", "electron_barrier_eV": 1.23, "hole_barrier_eV": 1.0, "interface_energy_J_per_m2": 0.91, "rough_electron_barriers_at_the_semiconductors_upper_and_lower_faces_from_the_field_in_its_middle_eV": [1.35, 1.12], "k_mesh": [4, 4, 1], "largest_force_eV_per_angstrom": 0.065, "relaxation_settled": true, "thickest_mixed_layer_angstrom": 1.3, "contact_atoms": 59, "contact_atoms_over_3.6_angstrom_from_the_semiconductors": 35, "structure_from_the_learned_potential": {"lattice_angstrom": [[3.854, 5.45, 0.0], [-7.707, 5.45, 0.0], [1.277, -3.295, 37.259]], "species": ["Zr", "Zr", "Zr", "Zr", "C", "C", "C", "C", "C", "Zr", "Zr", "Zr", "Zr", "P", "Ga", "P", "P", "Ga", "P", "Ga", "Ga", "Ga", "Ga", "Ga", "P", "P", "P", "Ga", "P", "Ga", "P", "Ga", "P", "Ga", "P", "Ga", "P", "Ga", "P", "Ga", "P", "Ga", "P", "Ga", "P", "Ga", "P", "Ga", "P", "Ga", "P", "Ga", "P", "Ga", "P", "Ga", "P", "Ga", "P", "Ga", "P", "Ga", "P", "Ga", "P", "Ga", "P", "Ga", "P", "P", "P", "P", "Ga", "Ga", "Ga", "Ga", "Ga", "Ga", "P", "P", "P", "Ga", "P", "P", "Zr", "Ga", "Ga", "P", "Zr", "C", "Zr", "Zr", "Zr", "C", "C", "C", "C", "Zr", "Zr", "Zr", "Zr", "Zr", "Zr", "Zr", "Zr", "C", "C", "C", "C", "Zr", "Zr", "Zr", "Zr", "C", "C", "C", "C", "Zr", "Zr", "Zr", "Zr", "C", "C", "C", "C", "Zr", "Zr", "Zr", "Zr", "C", "C", "C", "C"], "cartesian_positions_angstrom": [[0.98, 3.098, -13.818], [-0.957, 8.549, -13.755], [2.852, 5.717, -13.796], [-2.912, 5.772, -13.74], [-0.969, 4.462, -13.551], [0.996, 7.178, -13.551], [-2.91, 9.862, -13.531], [-4.819, 7.155, -13.533], [1.947, 4.436, -12.16], [-5.868, 5.845, -12.059], [-1.834, 3.0, -12.051], [0.178, 5.744, -12.065], [-4.029, 8.639, -11.992], [-3.903, 4.329, -11.556], [0.781, 3.206, -10.972], [-1.832, 6.879, -9.896], [1.9, 6.813, -9.787], [-3.886, 10.79, -9.878], [-5.698, 7.057, -9.645], [-3.712, 5.568, -9.555], [0.001, 5.337, -9.359], [-1.913, 8.179, -7.85], [-1.995, 2.665, -7.791], [-5.72, 8.251, -7.594], [-3.81, 9.599, -7.773], [-3.866, 4.122, -7.72], [-0.04, 4.008, -7.523], [-3.825, 5.456, -5.768], [-1.928, 6.858, -5.841], [-7.701, 5.447, -5.795], [-5.76, 6.795, -5.763], [-0.026, 5.488, -5.711], [-1.939, 1.359, -5.808], [-1.927, 8.175, -3.854], [-3.854, 4.088, -3.854], [-5.781, 8.175, -3.854], [-3.854, 9.538, -3.854], [-1.927, 2.725, -3.854], [0.0, 4.088, -3.854], [-3.854, 5.45, -1.927], [-1.927, 6.812, -1.927], [-7.708, 5.45, -1.927], [-5.781, 6.812, -1.927], [0.0, 5.45, -1.927], [-1.927, 1.362, -1.927], [-1.927, 8.175, 0.0], [-3.854, 4.088, 0.0], [-5.781, 8.175, 0.0], [-3.854, 9.538, 0.0], [-1.927, 2.725, 0.0], [0.0, 4.088, 0.0], [-3.854, 5.45, 1.927], [-1.927, 6.812, 1.927], [-7.708, 5.45, 1.927], [-5.781, 6.812, 1.927], [0.0, 5.45, 1.927], [-1.927, 1.362, 1.927], [-1.927, 8.175, 3.854], [-3.854, 4.088, 3.854], [-5.781, 8.175, 3.854], [-3.854, 9.538, 3.854], [-1.927, 2.725, 3.854], [0.0, 4.088, 3.854], [-3.851, 5.466, 5.745], [-1.921, 6.81, 5.778], [-7.717, 5.462, 5.772], [-5.783, 6.817, 5.798], [0.0, 5.443, 5.776], [-1.94, 1.368, 5.82], [-0.054, 4.05, 7.674], [-3.826, 4.115, 7.66], [-3.859, 9.541, 7.691], [-1.921, 8.222, 7.656], [-5.808, 8.215, 7.718], [-1.942, 2.623, 7.861], [-3.978, 5.56, 9.509], [0.112, 5.417, 9.543], [-3.844, 10.932, 9.588], [-1.732, 6.957, 9.713], [-5.847, 6.962, 9.712], [1.944, 6.799, 9.905], [-4.754, 3.574, 10.952], [-3.236, 9.428, 11.426], [-0.2, 3.962, 11.506], [-2.238, 5.425, 11.83], [1.558, 2.371, 12.058], [3.052, 5.268, 12.715], [-3.659, 3.68, 13.098], [-1.456, 2.46, 13.573], [-1.66, 6.548, 13.569], [-5.632, 5.288, 13.649], [-3.48, 7.919, 13.662], [0.283, 5.325, 13.73], [-0.599, 3.832, 15.132], [-2.606, 9.33, 15.173], [-4.55, 6.596, 15.164], [1.316, 6.63, 15.228], [-2.594, 5.234, 15.284], [-0.684, 7.913, 15.299], [1.294, 2.505, 15.409], [3.182, 5.248, 15.477], [-5.458, 5.213, 16.928], [-1.63, 2.523, 16.926], [-3.539, 7.946, 16.939], [0.304, 5.238, 16.966], [-1.63, 6.568, 16.894], [2.226, 3.851, 16.926], [-3.546, 3.863, 16.886], [0.328, 1.166, 16.923], [-0.652, 7.951, 18.599], [3.202, 5.237, 18.652], [-2.58, 5.223, 18.601], [1.274, 2.507, 18.634], [-0.649, 3.875, 18.602], [-4.504, 6.584, 18.572], [1.274, 6.592, 18.594], [-2.579, 9.313, 18.573], [0.309, 5.236, 20.254], [-3.536, 7.95, 20.228], [-1.619, 2.51, 20.25], [-5.463, 5.226, 20.219], [0.308, 1.144, 20.287], [-3.542, 3.852, 20.279], [2.24, 3.875, 20.288], [-1.609, 6.586, 20.28], [1.257, 2.517, 21.921], [-2.564, 5.207, 21.922], [3.227, 5.218, 21.929], [-0.675, 7.964, 21.912], [-2.577, 9.305, 21.916], [1.274, 6.591, 22.014], [-4.498, 6.592, 21.908], [-0.652, 3.866, 21.991]]}, "structure_relaxed_in_r2scan": {"lattice_angstrom": [[3.854, 5.45, 0.0], [-7.707, 5.45, 0.0], [1.274, -3.294, 37.274]], "species": ["Zr", "Zr", "Zr", "Zr", "C", "C", "C", "C", "C", "Zr", "Zr", "Zr", "Zr", "P", "Ga", "P", "P", "Ga", "P", "Ga", "Ga", "Ga", "Ga", "Ga", "P", "P", "P", "Ga", "P", "Ga", "P", "Ga", "P", "Ga", "P", "Ga", "P", "Ga", "P", "Ga", "P", "Ga", "P", "Ga", "P", "Ga", "P", "Ga", "P", "Ga", "P", "Ga", "P", "Ga", "P", "Ga", "P", "Ga", "P", "Ga", "P", "Ga", "P", "Ga", "P", "Ga", "P", "Ga", "P", "P", "P", "P", "Ga", "Ga", "Ga", "Ga", "Ga", "Ga", "P", "P", "P", "Ga", "P", "P", "Zr", "Ga", "Ga", "P", "Zr", "C", "Zr", "Zr", "Zr", "C", "C", "C", "C", "Zr", "Zr", "Zr", "Zr", "Zr", "Zr", "Zr", "Zr", "C", "C", "C", "C", "Zr", "Zr", "Zr", "Zr", "C", "C", "C", "C", "Zr", "Zr", "Zr", "Zr", "C", "C", "C", "C", "Zr", "Zr", "Zr", "Zr", "C", "C", "C", "C"], "cartesian_positions_angstrom": [[0.985, 3.098, -13.824], [-0.958, 8.535, -13.776], [2.85, 5.723, -13.8], [-2.907, 5.763, -13.764], [-0.963, 4.446, -13.565], [0.986, 7.163, -13.566], [-2.914, 9.864, -13.543], [-4.816, 7.145, -13.55], [1.944, 4.422, -12.171], [-5.885, 5.842, -12.072], [-1.83, 2.982, -12.07], [0.164, 5.736, -12.083], [-4.018, 8.641, -12.009], [-3.899, 4.344, -11.59], [0.788, 3.198, -10.977], [-1.846, 6.894, -9.915], [1.903, 6.816, -9.798], [-3.902, 10.77, -9.869], [-5.716, 7.042, -9.65], [-3.726, 5.579, -9.575], [-0.003, 5.352, -9.365], [-1.915, 8.17, -7.855], [-1.99, 2.66, -7.789], [-5.732, 8.242, -7.602], [-3.817, 9.595, -7.756], [-3.864, 4.12, -7.732], [-0.043, 4.014, -7.529], [-3.83, 5.448, -5.777], [-1.931, 6.856, -5.836], [-7.7, 5.445, -5.793], [-5.763, 6.8, -5.759], [-0.028, 5.486, -5.714], [-1.939, 1.358, -5.8], [-1.927, 8.175, -3.854], [-3.854, 4.088, -3.854], [-5.781, 8.175, -3.854], [-3.854, 9.538, -3.854], [-1.927, 2.725, -3.854], [0.0, 4.088, -3.854], [-3.854, 5.45, -1.927], [-1.927, 6.812, -1.927], [-7.708, 5.45, -1.927], [-5.781, 6.812, -1.927], [0.0, 5.45, -1.927], [-1.927, 1.362, -1.927], [-1.927, 8.175, 0.0], [-3.854, 4.088, 0.0], [-5.781, 8.175, 0.0], [-3.854, 9.538, 0.0], [-1.927, 2.725, 0.0], [0.0, 4.088, 0.0], [-3.854, 5.45, 1.927], [-1.927, 6.812, 1.927], [-7.708, 5.45, 1.927], [-5.781, 6.812, 1.927], [0.0, 5.45, 1.927], [-1.927, 1.362, 1.927], [-1.927, 8.175, 3.854], [-3.854, 4.088, 3.854], [-5.781, 8.175, 3.854], [-3.854, 9.538, 3.854], [-1.927, 2.725, 3.854], [0.0, 4.088, 3.854], [-3.854, 5.474, 5.736], [-1.92, 6.819, 5.773], [-7.718, 5.463, 5.77], [-5.784, 6.824, 5.784], [-0.004, 5.443, 5.776], [-1.943, 1.37, 5.799], [-0.059, 4.059, 7.672], [-3.817, 4.129, 7.642], [-3.859, 9.548, 7.688], [-1.913, 8.231, 7.657], [-5.813, 8.217, 7.702], [-1.947, 2.619, 7.836], [-4.013, 5.556, 9.508], [0.117, 5.416, 9.561], [-3.856, 10.962, 9.575], [-1.741, 6.948, 9.72], [-5.853, 6.983, 9.692], [1.919, 6.839, 9.878], [-4.778, 3.613, 10.992], [-3.251, 9.45, 11.435], [-0.203, 3.975, 11.516], [-2.249, 5.424, 11.855], [1.563, 2.321, 12.063], [3.054, 5.305, 12.736], [-3.646, 3.706, 13.161], [-1.465, 2.443, 13.618], [-1.632, 6.52, 13.614], [-5.625, 5.281, 13.674], [-3.501, 7.901, 13.672], [0.32, 5.297, 13.75], [-0.592, 3.823, 15.154], [-2.614, 9.313, 15.197], [-4.554, 6.598, 15.186], [1.33, 6.604, 15.257], [-2.575, 5.226, 15.299], [-0.681, 7.897, 15.318], [1.298, 2.499, 15.458], [3.183, 5.232, 15.522], [-5.451, 5.194, 16.974], [-1.636, 2.513, 16.973], [-3.517, 7.93, 16.986], [0.293, 5.242, 16.998], [-1.627, 6.569, 16.922], [2.23, 3.845, 16.952], [-3.536, 3.862, 16.903], [0.327, 1.154, 16.942], [-0.653, 7.937, 18.621], [3.2, 5.224, 18.684], [-2.578, 5.213, 18.609], [1.271, 2.497, 18.666], [-0.652, 3.862, 18.618], [-4.506, 6.576, 18.599], [1.276, 6.586, 18.616], [-2.577, 9.306, 18.594], [0.307, 5.226, 20.258], [-3.535, 7.944, 20.25], [-1.622, 2.501, 20.258], [-5.46, 5.221, 20.243], [0.31, 1.138, 20.29], [-3.54, 3.855, 20.278], [2.235, 3.868, 20.292], [-1.614, 6.582, 20.276], [1.251, 2.514, 21.913], [-2.559, 5.196, 21.902], [3.226, 5.211, 21.923], [-0.678, 7.966, 21.904], [-2.575, 9.301, 21.915], [1.264, 6.586, 22.015], [-4.496, 6.588, 21.928], [-0.657, 3.865, 21.984]]}}], "notes_on_the_results": {"notes": ["the chemical potentials given are in the middle of the range that the two crystals allow; the search could add or remove atoms at those, as if from a reservoir, and the interface energy includes what that gained; had the two crystals been their only source, with pure elements left over, the same cells would give about 1.9 J/m², or less if those elements reacted in turn"]}, "run_times": ["structure search with the learned potential PET-MAD, 3 runs (96 to 151 atoms): 289 to 638 s each on 16 vCPUs (AMD EPYC, Intel Xeon).", "r²SCAN relaxation in our DFT code (133 atoms): 79 s on 16 vCPUs (AMD EPYC).", "r²SCAN single point in our DFT code (133 atoms): 490 s on 16 vCPUs (AMD EPYC)."]}